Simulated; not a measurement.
{"formula": "KRu2P2", "space_group": "I4/mmm", "property": "Bader charges", "method": {"name": "r²SCAN, with Bader's analysis of the density", "program": "our DFT code", "known_error": "In our tests on over 100 crystals, our DFT code's and VASP's mean charges of an element differed by 0.01 e in the median, and by about 0.3 e at most, in perchlorates, where our DFT code's match a calculation with all the electrons."}, "notes": ["A Bader charge is not an oxidation state: in a salt it's usually smaller, and in an alloy it also counts how the atoms share the space.", "Our own script averages the atoms' charges, and gives any maximum of the density on a bond between two like atoms of a non-metal or metalloid to those atoms.", "Electrons between the atoms, as in an electride, count as an atom's unless the density has a maximum there."], "structure": {"cell": {"a": 4.02, "c": 12.522}, "sites": [["K", "2a", 0, 0, 0], ["Ru", "4d", 0, 0.5, 0.25], ["P", "4e", 0, 0, 0.3388]], "relaxed_in": "r²SCAN", "starting_structure": "a calculated one from the Materials Project"}, "values": {"mean_charges_e": {"K": 0.8, "Ru": -0.02, "P": -0.39}, "mean_basin_volumes_Å3": {"K": 20.6, "Ru": 17.9, "P": 22.4}}, "ground_state": {"method": "r²SCAN", "program": "our DFT code", "energy_above_hull_meV_per_atom": 0, "magnetic_order": "none"}, "run_times": {"this_property": ["Our DFT code, r²SCAN single point with Bader charges (5 atoms, 864 k-points): 12 s on 4 vCPUs (Intel Xeon)."]}}